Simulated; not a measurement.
{"formula": "C14H16Cl2N2O6", "space_group": "P-1", "property": "band gap", "method": {"name": "HSE06, without phonons or spin–orbit coupling, but for the values that name the coupling", "program": "dft", "known_error": ""}, "notes": ["HSE06's band edges were sought on its k-mesh, at points where the ground state's bands lie at or near their edges, and where its own levels pointed to a narrower gap. So a place that symmetry doesn't fix is usually taken from those bands, and is only rough.", "Coordinates of k are in the reciprocal axes of the conventional cell."], "values": {"band_gap_eV": 2.48, "gap_type": "indirect, but nearly direct", "valence_top_at": "zone-boundary point k = (0.5, 0, −0.5)", "conduction_bottom_at": "zone-boundary point k = (0.5, −0.5, 0.5)", "least_direct_gap_eV": 2.49, "least_direct_gap_at": "near k = (0.44, 0.17, −0.06)", "band_gap_with_spin_orbit_eV": 2.48}, "structure": {"cell": {"a": 4.944, "b": 7.064, "c": 11.762, "alpha": 108.36, "beta": 88.42, "gamma": 108.25}, "sites": [["C", "2i", 0.056, 0.3808, 0.2156], ["C", "2i", 0.0784, 0.9717, 0.3786], ["C", "2i", 0.0986, 0.3136, 0.0088], ["C", "2i", 0.2005, 0.8186, 0.9828], ["C", "2i", 0.2074, 0.1577, 0.5931], ["C", "2i", 0.2208, 0.7942, 0.8488], ["C", "2i", 0.2693, 0.1207, 0.469], ["H", "2i", -0.0295, 0.8192, 0.2053], ["H", "2i", 0.0168, 0.5265, 0.2672], ["H", "2i", 0.1676, 0.3357, 0.2763], ["H", "2i", 0.2366, 0.9409, 0.8327], ["H", "2i", 0.2365, 0.9802, 0.0412], ["H", "2i", 0.3487, 0.7605, 0.0185], ["H", "2i", 0.4076, 0.752, 0.8143], ["H", "2i", 0.4327, 0.5195, 0.13], ["O", "2i", 0.1315, 0.9335, 0.2659], ["O", "2i", 0.2074, 0.3275, 0.9131], ["O", "2i", 0.372, 0.2881, 0.6775], ["N", "2i", 0.231, 0.4147, 0.1177], ["Cl", "2i", 0.4033, 0.7321, 0.5606]], "relaxed_in": "r²SCAN+rVV10", "starting_structure": "a measured one from the Crystallography Open Database"}, "ground_state": {"method": "r²SCAN+rVV10", "program": "dft", "energy_above_hull_meV_per_atom": 245, "band_gap_eV": 1.63, "magnetic_order": "none"}, "notes_on_the_results": {"notes": ["Spin–orbit coupling doesn't change the gap in r²SCAN on this structure, and so is taken not to change HSE06's.", "The remaining notes are on the crystal's structure and ground state.", "Its volume ends 7% smaller than in the measured structure from which it began. The calculation leaves out thermal and zero-point expansion."]}, "run_times": {"this_property": ["HSE06 single point with band energies (40 atoms, 30 k-points, bands at 7 k-points): 20 s on 16 vCPUs (AMD EPYC).", "r²SCAN single point, 2 runs (40 atoms): 7 s (30 k-points) and 15 s (120 k-points) on 16 vCPUs (AMD EPYC).", "r²SCAN single point with band energies, 2 runs (40 atoms, 30 k-points): 22 s (bands at 131 k-points) and 24 s (bands at 68 k-points) on 16 vCPUs.", "r²SCAN+SOC single point with band energies (40 atoms, 30 k-points, with a search for the band edges over many further k-points): 49 s on 16 vCPUs (AMD EPYC).", "Together these used 37 vCPU-minutes.", "Of these, the runs added for a study of the band edges with spin–orbit coupling (methods run: r²SCAN, r²SCAN+SOC) used 31 vCPU-minutes.", "A calculation may also rest on runs that weren't added for it."]}}